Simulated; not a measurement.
{"formula": "Mg14VGa", "space_group": "Amm2", "property": "magnetic ground state among collinear orders", "method": {"name": "r²SCAN", "program": "dft", "known_error": "On metals of V to Ni other than oxides and halides in our tests, it told rightly whether a magnet has a net moment or is an antiferromagnet in 82 of 96, made strong magnets' net moments 14% too large on average, and gave moments to 13 of 22 that have no magnetic order. Its competing phases and elements may have used any of our builds. Put on one zero, their energies agreed within 0.13 meV per atom in nine of ten, but about one magnetic run in fifty ended in another state."}, "notes": ["The moments are spins alone, and a site's is that within a sphere whose radius is about 0.4 of its atom's shortest bond.", "Plain r²SCAN's moments in the antiferromagnetic metals that we tested were about right where the measured ones are large, but 1 to 2 μB too high where those are about 2 μB or less. Plain r²SCAN also gives moments, small or large, to many metals that have no magnetic order."], "caution": "Some of these results are doubtful; see the notes after them.", "values": {"magnetic_order": "antiferromagnetic", "kind_of_order_is_decided_in_this_method": true, "net_moment_μB_per_formula_unit": 0.0, "site_moments_μB": {"V": [2.97, -2.97]}, "list_of_orders": [{"order": "the ground state's order (spins opposed in all of the V–V pairs at 6.21 Å, half at 6.27 Å and all at 10.12 Å)", "energy_meV_per_magnetic_atom": -130}, {"order": "spins opposed in all of the V–V pairs at 6.21 Å, half at 6.27 Å and none at 10.12 Å", "energy_meV_per_magnetic_atom": -121}, {"order": "spins opposed in none of the V–V pairs at 6.21 Å, all at 6.27 Å and all at 10.12 Å", "energy_meV_per_magnetic_atom": -80}, {"order": "spins opposed in none of the V–V pairs at 6.21 Å, all at 6.27 Å and none at 10.12 Å", "energy_meV_per_magnetic_atom": -47}, {"order": "parallel spins", "energy_meV_per_magnetic_atom": 0}]}, "structure": {"cell": {"a": 10.102, "b": 6.221, "c": 10.878}, "sites": [["Mg", "2a", 0, 0, 0.0006], ["Mg", "2a", 0, 0, 0.5], ["Mg", "4c", 0.2531, 0, 0.1657], ["Mg", "4c", 0.2517, 0, 0.6646], ["Mg", "4d", 0, 0.2505, 0.7522], ["Mg", "4e", 0.5, 0.248, 0.7469], ["Mg", "8f", 0.2611, 0.2491, 0.4188], ["V", "2b", 0.5, 0, 0.5008], ["Ga", "2b", 0.5, 0, 0.0014]], "relaxed_in": "r²SCAN", "starting_structure": "a calculated one from the Alexandria database"}, "ground_state": {"method": "r²SCAN", "program": "dft", "energy_above_hull_meV_per_atom": 67}, "notes_on_the_results": {"notes": ["By their coarse meshes of k-points, the list's energies can be several meV off.", "Spins are opposed in all of the V–V pairs at 6.22 Å and in half at 6.27 Å. The spins form alternating (111) layers, 4.8 Å apart. With its spins parallel, the net moment is 3.55 μB per formula unit, which counts the spin outside the spheres too.", "This is the lowest state found from seven collinear starts. The list's distances and energies, per V, are from rougher runs with fewer k-points, on the structure relaxed from parallel spins. With the two compared states relaxed and with the full k-points, this state lies 132 meV per V below parallel spins. The list leaves out further states, from +31 up."]}}